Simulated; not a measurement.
{"formula": "PbSnTe2", "space_group": "P4/mmm", "property": "barrier to an ion's migration", "of": {"ion": "Sn", "charge": 2, "mechanism": "vacancy", "path": "the easiest"}, "method": {"name": "HSE06 in a supercell, on paths from nudged elastic bands in the learned potential PET-MAD", "program": "The DFT code, with UPET 0.3.1 and ASE 3.30 for the paths", "known_error": "In our tests on 21 barriers of charged defects in insulators, nearly all of them vacancies, HSE06 missed the measured one by 0.16 eV on average and was too low in 17, where r²SCAN missed by 0.13 eV."}, "notes": ["The barrier is the least energy, above the lowest form of one isolated vacancy, at which the hops that were found join into an endless path. The energy to make the vacancy, its binding to other defects, and zero-point motion are left out.", "The potential's own figures and the size corrections come from structures that the learned potential PET-MAD relaxed and DFT didn't. The potential was trained on r²SCAN, and has no notion of charge.", "Each energy has its own size correction, for the strain between the defect and its periodic copies, which the potential finds in a cell of 320 atoms. By a sum over point charges, the charge's interaction with its copies makes the barrier too high by about 0.5 eV divided by the static permittivity, which wasn't calculated.", "HSE06 samples the supercell's whole zone with a mesh of 4 k-points.", "The search follows a limited number of forms and hops, and can miss a lower path.", "Fixed settings of the search for hops, unless a run says otherwise: BFGS relaxes the defect's forms to 0.015 eV/Å or for 150 steps, whichever comes first. Each hop is first relaxed halfway along, in up to 5 of the roomiest ways past the atoms in between. Only hops that may bear on a barrier, and a few more, get a band, by one of those ways. Another way gets one only if its middle lies below that band's top, so a lower way can be missed. A band starts with 5 to 9 images between its ends, and has springs of 1 eV/Å² and the improved tangent. FIRE moves it to 0.3 eV/Å or for 25 steps, and then, with its top image climbing and looser limits for the others, to 0.04 eV/Å or for 80 steps. A band that passes a resting place is split there. A top image that hasn't settled is then moved on its own, by BFGS. A hop is given up if its ends relax to other places, if over 0.12 eV/Å is left on its top image, or if an atom jumps over 2.2 Å between images. In a larger cell BFGS relaxes each form and saddle to 0.01 eV/Å or for 110 steps, with a saddle kept from moving along its band. Any band still running 120 minutes into the search is stopped, and so is any relaxation at 180 minutes.", "Fixed settings of DFT's correction of a hop: it takes up to 10 quasi-Newton steps, which start from the potential's force constants and move no atom over 0.2 Å. They end once the next is predicted to change the energy by under 0.02 eV, or 0.06 after the last that is allowed, and that change is added. A saddle whose first forces reach 0.15 eV/Å (rms) is also tested by a step off it, if any step is left. HSE06 takes its own such steps after the semilocal functional's, from that one's geometry and force constants wherever it has settled the cell.", "The values leave out spin–orbit coupling.", "The remaining notes are on the crystal's structure and ground state.", "Without spin–orbit coupling, the gap in r²SCAN+rVV10 of a compound of Pb, Bi or Po can be far wider than the real one, as it is in PbTe and Bi₂Te₃.", "With spin–orbit coupling a gap in r²SCAN+rVV10 is usually too narrow, so it needn't be nearer the real one than the gap without."], "caution": "Some of these results are doubtful; see the notes after them.", "values": {"barrier_eV": 1.35, "path_crosses_the_crystal": "in the ab plane", "hops_calculated_in_DFT": [{"between": "two Sn sites", "length_Å": 4.54, "direction": "along a", "saddle_above_the_lowest_form_eV": 1.35}], "neighbours_of_the_moving_ion": {"at_the_limiting_saddle": "4 Te at 2.94 to 3.17 Å and 2 Pb at 3.46 Å", "nearest_other_atom_there": "Pb at 4.73 Å", "nearest_Te_there_had_they_not_moved": "2.46 to 3.22 Å", "nearest_Te_when_it_is_on_its_lattice_site": "6 at 3.21 Å"}, "size_correction_in_the_barrier_eV": -0.03, "by_the_learned_potential_alone": {"barrier_eV": 1.27, "energies_along_the_limiting_hop_without_size_correction_eV": [0.0, 0.08, 0.32, 1.05, 1.3, 1.29, 1.3, 0.97, 0.32, 0.09, 0.0], "limiting_hop_bows_by_Å": 0.9}}, "structure": {"cell": {"a": 4.537, "c": 6.414}, "sites": [["Pb", "1a", 0, 0, 0], ["Sn", "1d", 0.5, 0.5, 0.5], ["Te", "1b", 0, 0, 0.5], ["Te", "1c", 0.5, 0.5, 0]], "relaxed_in": "r²SCAN+rVV10", "starting_structure": "an ordered model of a disordered alloy, made by putting other elements into a structure from the Materials Project or the Crystallography Open Database and relaxing it with the learned potential PET-OMat"}, "ground_state": {"method": "r²SCAN+rVV10", "program": "dft", "energy_above_hull_meV_per_atom": 8, "magnetic_order": "none"}, "notes_on_the_results": {"notes": ["The supercell has 64 atoms and repeats every 12.8 Å, with the crystal's lattice held. The vacancy is made by removing Sn²⁺, against a uniform background charge, so no polaron goes with it. The crystal's gap is too narrow to tell whether the vacancy keeps that charge, or passes some of it to the bands. The lattice is r²SCAN+rVV10's, and HSE06's own could give another barrier. Nothing is added to HSE06 for the dispersion forces that the ground state's method has. The potential has no notion of charge, so its own energies may be those of another charge.", "In PET-MAD the perfect supercell is slightly unstable: relaxed from small random shifts, its atoms end up to 0.08 Å from their sites, and its energy falls by 0.5 meV per atom, or 0.03 eV in all. The hops are those of the distorted supercell, with one of each kind standing for the rest.", "For comparison, r²SCAN+rVV10 by the DFT code puts the limiting saddle 1.37 eV above the same form of the vacancy, with the same correction for the cell's size, where HSE06 has 1.35.", "On the vacancy as r²SCAN+rVV10 had relaxed it, HSE06 found forces of 0.04 eV/Å (rms), and took 2 steps, which moved atoms by up to 0.05 Å. On the saddle as r²SCAN+rVV10 had relaxed it, HSE06 found forces of 0.03 eV/Å (rms), for which the change from relaxing, under 0.02 eV, was only estimated.", "Of 5 candidate hops, the potential has a finished band for 1. Those with no finished band include one of 6.41 Å along c, whose roughly relaxed middle lies at 2.07 eV.", "To the potential this lattice is squeezed, with a mean pressure of 1.0 GPa, which can shift its own values.", "In the supercell the potential has 1.30 eV for the saddle that limits its own easiest path, and on the same structures, with no atom moved, a second potential, PET-OMat, has 1.11 eV."]}, "run_times": {"this_property": ["HSE06 single point (4 atoms, 64 k-points): 9 s on 16 vCPUs (AMD EPYC).", "HSE06 single point, 4 runs (63 atoms, 4 k-points, charged cell): 87 s to 2.2 min each on 32 vCPUs (AMD EPYC), summing to 7.6 min.", "r²SCAN+rVV10 single point (4 atoms, 64 k-points): 4 s on 4 vCPUs (AMD EPYC).", "r²SCAN+rVV10 single point, 8 runs (63 atoms, 4 k-points, charged cell): 18 to 35 s each on 16 vCPUs (AMD EPYC), summing to 3.4 min.", "The learned potential PET-MAD, relaxations and nudged elastic bands for a vacancy's hops, then single points of the smaller cell in PET-OMat (63 atoms, at least 1 path, minima and saddles relaxed again with 319 atoms): 3.4 min on 16 vCPUs (Intel Xeon).", "The learned potential PET-MAD, finite-difference Hessian to precondition DFT's steps, 2 runs (63 atoms): 39 to 40 s each on 4 vCPUs (AMD EPYC).", "Together these used 6.0 vCPU-hours."]}}